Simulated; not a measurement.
{"reaction": "TiH(OEt)3 → Ti(OEt)2 + EtOH", "what": "Reductive elimination of H–OEt from triethoxohydridotitanium, in the gas", "ligands": {"OEt": "ethoxo"}, "about": "Each species is calculated as one uncharged molecule in vacuum, in its lowest form found, whatever its form in a real solid, liquid or vapour. Molecules are chosen to fill series, and some have never been made.", "series": ["Reductive elimination of H–X from TiHX3, in the gas"], "method": {"program": "The DFT code, in Gaussian basis sets, with all electrons and scalar relativity (X2C).", "structures": "Shapes, conformers and spins were searched with the learned potential OrbMol-v2. The lowest few of each spin were then relaxed in PBE0-D3(BJ), which also gave the harmonic vibrations. That used x2c-TZVPPall on C and H, and the energies' basis on other atoms.", "energies": "Single points on those structures, each with a search for lower electronic states, in x2c-TZVPPall (quadruple zeta from K on) with added diffuse functions, and with no counterpoise correction. Open shells are unrestricted, and so is a singlet where that lowers it. Each species has the spin that is lowest in ωB97M-V, which is the main method. ωB97M(2) is a double hybrid. Its second-order term can fail badly for a partly filled d shell, above all in the first row.", "CCSD(T)": "On restricted Hartree–Fock orbitals, in x2c-TZVPPall, plus MP2's change on going to x2c-QZVPPall with added diffuse functions. Hf to Hg instead have cc-pwCVTZ-PP and cc-pwCVQZ-PP, with core potentials. The valence is correlated, with any shells just under it, and the rest is frozen. It isn't extrapolated to a complete basis.", "thermal_terms": "An ideal gas at 1 bar, of rigid rotors with PBE0-D3(BJ)'s unscaled harmonic vibrations. The entropy of modes under about 100 cm⁻¹ is damped by Grimme's formula. Only one conformer counts, so entropies and free energies of floppy molecules are rough. All the methods share these terms, and the spin–orbit shift.", "charges_and_bond_orders": "Intrinsic charges and spin populations come from the DFT code's own form of intrinsic atomic orbitals, and bond orders are Wiberg–Mayer indices in similar orbitals.", "spin_orbit_coupling": "Only degenerate radicals' first-order lowering is counted, from their PBE0 orbitals, or for a free atom from the DFT code's built-in PBE atom."}, "check_against_measurements": "This reaction counts as unchecked, as the check had too few cases like it. On 16 measured enthalpies of reductive elimination (of H2, CH4, SiH4 or a halogen, mostly from groups 13 and 14), ωB97M-V is off by a mean of 11 kJ/mol (3.7%), and passes the marks that were set beforehand.", "check_of_the_search": "Of 139 random reactions that were searched again, with 2.5 times the effort and other random starts, 0 of 263 species and 2 of 32 saddles came out over 4 kJ/mol lower. The largest fall in a barrier was 41 kJ/mol (13%). The reaction enthalpies moved by a mean of 0.1 kJ/mol (0.04%). That leaves out 1 whose repeat hadn't ended.", "doubts": ["Some of these results are doubtful; see the notes after them."], "products_less_reactants": {"enthalpy_at_298_K_kJ_per_mol": {"ωB97M-V": 261.1, "PBE0-D3(BJ)": 260.9, "r²SCAN-D4": 296.9, "ωB97M(2)": 274.2, "CCSD(T)": 290.3}, "agreement": "The 5 values agree on its sign. They span 36 kJ/mol, or 14% of ωB97M-V's.", "its_parts_kJ_per_mol": {"ωB97M-V electronic energy": 254.2, "spin–orbit shift": 0.0, "PBE0-D3(BJ) zero-point energy": 7.0, "heating to 298 K": 0.0}, "PBE0-D3(BJ)_entropy_at_298_K_J_per_mol_K": 180, "ωB97M-V_Gibbs_energy_at_1_bar_kJ_per_mol": {"298 K": 207, "500 K": 167, "700 K": 128}, "D3(BJ)_dispersion's_part_of_PBE0's_value_kJ_per_mol": 16.1}, "barrier": {"path": "One step, in the reactant's spin, in which a hydrogen moves from the centre to the ligand, which leaves. No other mechanism was searched, and one may be faster. No saddle in the product's spin was searched, nor the crossing to it, so the real rate may be higher or lower by powers of ten.", "search": "It's the lowest found in 48 tries with the learned potential OrbMol-v2, refined in PBE0-D3(BJ). Only the potential's own saddle, which lies close by, was followed downhill to both sides.", "check_against_measurements": "This reaction counts as unchecked, as the check had too few cases like it. A check on 9 measured activation energies (of β-hydride elimination from alkyls of B, Al and Ga, and of the decay of SiH4, Si2H6 and GeH4) missed its marks, as only 5 gave a saddle in PBE0. With ωB97M-V added for such saddles, 9 of the same cases give one, and ωB97M-V is off by a mean of 10 kJ/mol (6.3%), and most on Si2H6, whose saddle lies under its products. Its changes between like molecules are 83% off, and too few are clear for a verdict.", "notes": ["The saddle is a singlet, and leads to products of that spin or to their complex. Reaching the triplet product needs a change of spin, and a saddle in that spin may lie lower.", "In enthalpy the saddle lies below the separate products, so parting those takes more than this barrier."], "from_the_separate_reactants_to_the_saddle_without_tunnelling": {"enthalpy_at_298_K_kJ_per_mol": {"ωB97M-V": 230.0, "PBE0-D3(BJ)": 234.0, "r²SCAN-D4": 246.2, "ωB97M(2)": 238.9, "CCSD(T)": 232.6}, "agreement": "The 5 values agree on its sign. They span 16 kJ/mol, or 7% of ωB97M-V's.", "its_parts_kJ_per_mol": {"ωB97M-V electronic energy": 234.6, "spin–orbit shift": 0.0, "PBE0-D3(BJ) zero-point energy": -4.3, "heating to 298 K": -0.3}, "PBE0-D3(BJ)_entropy_at_298_K_J_per_mol_K": 7, "ωB97M-V_Gibbs_energy_at_1_bar_kJ_per_mol": {"298 K": 228, "500 K": 227, "700 K": 226}, "D3(BJ)_dispersion's_part_of_PBE0's_value_kJ_per_mol": 1.6}, "saddle_in_PBE0-D3(BJ)": {"imaginary_wavenumber_cm⁻¹": 1115, "breaking": [{"bond": "Ti–H", "length_Å": 1.873, "order": 0.46}, {"bond": "Ti–O", "length_Å": 1.948, "order": 0.61}], "forming": [{"bond": "O–H", "length_Å": 1.173, "order": 0.47}], "moving_hydrogen's_intrinsic_charge_e": 0.15, "centre's_intrinsic_charge_e": 0.93, "atoms_Å": "Ti 0.000 0.000 0.000; H -1.208 -1.104 0.911; C 0.539 -1.128 3.301; C -0.879 -0.734 2.972; O -1.013 -0.215 1.650; H 0.592 -1.504 4.325; H 0.892 -1.910 2.627; H 1.210 -0.272 3.211; H -1.555 -1.590 3.066; H -1.240 0.050 3.639; C 3.065 -1.049 -1.972; C 2.896 -1.136 -0.471; O 1.647 -0.677 -0.066; H 2.304 -1.648 -2.476; H 2.966 -0.016 -2.309; H 4.049 -1.417 -2.270; H 3.017 -2.174 -0.139; H 3.672 -0.544 0.030; C -0.069 1.338 -3.615; C -1.140 1.464 -2.554; O -0.749 0.876 -1.358; H 0.154 0.287 -3.809; H -0.397 1.800 -4.549; H 0.851 1.829 -3.291; H -1.368 2.522 -2.373; H -2.067 0.989 -2.897"}}, "rates": {"method": "Transition-state theory for this one path, with no tunnelling or recrossing. It's capped where the step or its reverse would outrun the collisions of hard spheres 5 Å across. No saddle in the product's spin was searched, nor the crossing to it, so the real rate may be higher or lower by powers of ten. It's the forward rate alone, in the high-pressure limit, so a small molecule at a reactor's pressure can be far slower, and a surface far faster. The rates aren't checked against measurements, and an error of 10 kJ/mol changes one 8-fold at 300 °C. The methods share their entropies, whose error can be tenfold too, and isn't in the spread.", "200 °C": {"log10_of_the_rate_per_s": {"ωB97M-V": -12.1, "PBE0-D3(BJ)": -12.5, "r²SCAN-D4": -13.9, "ωB97M(2)": -13.0, "CCSD(T)": -12.5}, "spread_across_methods_in_powers_of_ten": 1.8, "in_ωB97M-V": {"set_by": "the saddle", "ΔH_kJ_per_mol": 229, "log10_of_the_prefactor_of_exp(−ΔH/RT)_per_s": 13.2}}, "300 °C": {"log10_of_the_rate_per_s": {"ωB97M-V": -7.6, "PBE0-D3(BJ)": -7.9, "r²SCAN-D4": -9.0, "ωB97M(2)": -8.4, "CCSD(T)": -7.8}, "spread_across_methods_in_powers_of_ten": 1.5, "in_ωB97M-V": {"set_by": "the saddle", "ΔH_kJ_per_mol": 228, "log10_of_the_prefactor_of_exp(−ΔH/RT)_per_s": 13.3}}, "400 °C": {"log10_of_the_rate_per_s": {"ωB97M-V": -4.4, "PBE0-D3(BJ)": -4.7, "r²SCAN-D4": -5.7, "ωB97M(2)": -5.1, "CCSD(T)": -4.6}, "spread_across_methods_in_powers_of_ten": 1.3, "in_ωB97M-V": {"set_by": "the saddle", "ΔH_kJ_per_mol": 228, "log10_of_the_prefactor_of_exp(−ΔH/RT)_per_s": 13.3}}}, "species": [{"species": "TiH(OEt)3", "name": "triethoxohydridotitanium", "formula": "C6H16O3Ti", "spin": "singlet", "starts_relaxed": {"by the learned potential": 48, "by DFT, until clearly higher": 3}, "in_PBE0-D3(BJ)": {"bonds_to_the_centre": [{"ligand": "H", "count": 1, "distances_Å": {"Ti–H": 1.703}, "bond_order": 0.84, "relaxed_force_constant_N_per_m": 170, "ligand's_intrinsic_charge_e": -0.32}, {"ligand": "OEt", "count": 3, "distances_Å": {"Ti–O": 1.773}, "bond_order": 1.03, "relaxed_force_constant_N_per_m": 392, "ligand's_intrinsic_charge_e": -0.34}], "angles_degrees": {"H–Ti–O": [105], "O–Ti–O": [113]}, "centre's_charge_e": {"intrinsic": 1.33, "Bader": 2.19}, "dipole_moment_D": 3.08, "highest_filled_level_eV": -7.66, "orbital_gap_eV": 7.0, "zero_point_energy_kJ_per_mol": 571.1, "entropy_at_298_K_J_per_mol_K": 521, "strongest_harmonic_infrared_bands_[cm⁻¹,km/mol]": [[684, 311], [1187, 1271], [1737, 342], [3019, 209], [3130, 168]], "atoms_Å": "Ti 0.000 0.000 0.000; H -0.858 -1.459 -0.187; C 1.273 0.949 3.257; C -0.198 1.021 2.912; O -0.451 0.606 1.604; H 1.437 1.269 4.288; H 1.644 -0.071 3.147; H 1.855 1.596 2.598; H -0.779 0.387 3.591; H -0.569 2.046 3.030; C 3.044 0.509 -1.897; C 2.988 -0.397 -0.688; O 1.711 -0.445 -0.126; H 2.347 0.169 -2.666; H 2.777 1.532 -1.625; H 4.050 0.517 -2.320; H 3.279 -1.417 -0.963; H 3.693 -0.055 0.079; C -1.610 3.145 -0.797; C -1.140 2.185 -1.867; O -0.554 1.040 -1.324; H -0.772 3.476 -0.181; H -2.072 4.024 -1.251; H -2.342 2.666 -0.145; H -1.982 1.874 -2.495; H -0.410 2.672 -2.524"}}, {"species": "Ti(OEt)2", "name": "diethoxotitanium", "formula": "C4H10O2Ti", "spin": "triplet", "⟨S²⟩_in_ωB97M-V": 2.004, "spins_tried": ["singlet", "triplet"], "electronic_energies_of_other_low_spins_over_this_one_kJ_per_mol": {"broken-symmetry singlet (a mixture of spins, with ⟨S²⟩ = 0.99 in ωB97M-V)": {"ωB97M-V": 29.6, "PBE0-D3(BJ)": 41.2, "r²SCAN-D4": 38.7, "ωB97M(2)": 36.9}}, "starts_relaxed": {"by the learned potential": 66, "by DFT, until clearly higher": 5}, "in_PBE0-D3(BJ)": {"bonds_to_the_centre": [{"ligand": "OEt", "count": 2, "distances_Å": {"Ti–O": 1.809}, "bond_order": 0.91, "relaxed_force_constant_N_per_m": 384, "ligand's_intrinsic_charge_e": -0.46}], "angles_degrees": {"O–Ti–O": [168]}, "centre's_charge_e": {"intrinsic": 0.91, "Bader": 1.39}, "centre's_intrinsic_spin_population": 2.08, "dipole_moment_D": 0.41, "highest_filled_level_eV": -4.75, "orbital_gap_eV": 3.31, "zero_point_energy_kJ_per_mol": 367.6, "entropy_at_298_K_J_per_mol_K": 431, "strongest_harmonic_infrared_bands_[cm⁻¹,km/mol]": [[615, 166], [943, 77], [1206, 945], [3004, 173], [3126, 127]], "atoms_Å": "Ti 0.000 0.000 0.000; C -0.241 -3.892 0.415; C 0.172 -3.085 -0.798; O 0.132 -1.719 -0.547; H -0.203 -4.962 0.197; H -1.260 -3.639 0.715; H 0.425 -3.688 1.255; H 1.188 -3.365 -1.104; H -0.490 -3.316 -1.642; C -1.057 2.226 3.046; C -0.514 2.652 1.698; O -0.257 1.561 0.878; H -1.254 3.097 3.675; H -1.990 1.671 2.925; H -0.341 1.583 3.562; H 0.410 3.227 1.834; H -1.232 3.316 1.200"}}, {"species": "EtOH", "name": "ethanol", "formula": "C2H6O", "smiles": "CCO", "spin": "singlet"}], "notes_on_the_results": {"doubts": ["ωB97M-V's reaction energy is 29 kJ/mol below CCSD(T)'s 283 (both electronic), so the main value is unsure.", "The DFT code warned of the saddle in ωB97M-V (changed spin), so that method's value is less sure.", "The DFT code warned of the saddle in ωB97M(2) (changed spin), so that method's value is less sure.", "The DFT code warned of the saddle in r²SCAN-D4 (changed spin), so that method's value is less sure."]}, "run_times": ["search over shapes, conformers and spins, with the learned potential OrbMol-v2, 3 runs (9 to 26 atoms): 52 to 237 s each on 4 vCPUs (AMD EPYC).", "PBE0-D3(BJ) relaxations and vibrations, in the DFT code (26 atoms): 253 s on 16 vCPUs (AMD EPYC).", "single points in four functionals, with PBE0's charges and bond orders, in the DFT code, 2 runs (26 atoms): 96 to 220 s each on 16 vCPUs (AMD EPYC).", "PBE0-D3(BJ) relaxations and vibrations, in the DFT code (17 atoms): 1,461 s on 8 vCPUs (AMD EPYC).", "single points in four functionals, with PBE0's charges and bond orders, in the DFT code, 2 runs (17 atoms): 342 to 385 s each on 8 vCPUs (AMD EPYC).", "PBE0-D3(BJ) relaxations and vibrations, in the DFT code (9 atoms): 13 s on 4 vCPUs (AMD EPYC).", "single points in four functionals, with PBE0's charges and bond orders, in the DFT code (9 atoms): 28 s on 4 vCPUs (AMD EPYC).", "CCSD(T) in a triple-zeta basis, and MP2 in a quadruple-zeta one, in the DFT code, 2 runs (26 atoms): 32 to 43 s each on one H200.", "CCSD(T) in a triple-zeta basis, and MP2 in a quadruple-zeta one, in the DFT code, in which at least one calculation stopped for want of memory (17 atoms): 273 s on 16 vCPUs (AMD EPYC).", "CCSD(T) in a triple-zeta basis, and MP2 in a quadruple-zeta one, in the DFT code (17 atoms): 1,024 s on 32 vCPUs (AMD EPYC).", "CCSD(T) in a triple-zeta basis, and MP2 in a quadruple-zeta one, in the DFT code (9 atoms): 7 s on 8 vCPUs (AMD EPYC).", "search for the saddle point, with the learned potential OrbMol-v2 (26 atoms): 577 s on 4 vCPUs (AMD EPYC).", "PBE0-D3(BJ) saddle search and vibrations, in the DFT code (26 atoms): 289 s on 16 vCPUs (AMD EPYC)."]}